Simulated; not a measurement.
{"formula": "Bi3OsO8", "space_group": "P-1", "property": "electric field gradients and quadrupole couplings", "method": {"name": "r²SCAN", "program": "dft", "known_error": "These runs use the DFT code's usual PAW data, as the ground state did."}, "notes": ["Spin–orbit coupling is left out, which can move the gradients at and beside Bi and Os. In our tests it moved some heavy elements' by next to nothing, and Bi's in Bi₂Se₃ by over half.", "We haven't compared a gradient at Os with measurement, so the known error doesn't cover it.", "The gradients are those of the magnetic state, whose order, uneven filling of the orbitals or slight distortion can give a site a gradient or an asymmetry that the structure's symmetry forbids. Where it makes a site's atoms differ, the largest is given. An NQR line leaves out the hyperfine field of that order, which would split it.", "The gradient at Os depends on how its open d shell is filled, which spin–orbit coupling, left out here, can change. In our tests on four salts of Fe with nearly degenerate d orbitals, the splittings were mostly 1.6 to 3 times too large.", "The remaining notes are on the crystal's structure and ground state.", "The magnetic orders were compared without spin–orbit coupling, which is strong on Os, and can change which is lowest.", "r²SCAN can choose the wrong magnetic order, or give one to a crystal that really has none."], "caution": "Some of these results are doubtful; see the notes after them.", "values": {"sites": {"Bi1": {"Vzz_1e21_V_per_m2": -25.3, "asymmetry": 0.86, "Vzz_axis": "at 14° to its shortest bond (to O)", "isotope": "209Bi", "quadrupole_coupling_size_MHz": 258, "highest_NQR_line_MHz": 40.3}, "Bi2": {"Vzz_1e21_V_per_m2": -22.5, "asymmetry": 0.97, "isotope": "209Bi", "quadrupole_coupling_size_MHz": 230, "highest_NQR_line_MHz": 35.2}, "Bi3": {"Vzz_1e21_V_per_m2": -34.0, "asymmetry": 0.33, "Vzz_axis": "at 38° to its shortest bond (to O)", "isotope": "209Bi", "quadrupole_coupling_size_MHz": 347, "highest_NQR_line_MHz": 57.4}, "Os": {"Vzz_1e21_V_per_m2": 16.3, "asymmetry": 0.29, "isotope": "189Os", "quadrupole_coupling_size_MHz": 338, "highest_NQR_line_MHz": 171}, "O1": {"Vzz_1e21_V_per_m2": -3.73, "asymmetry": 0.08, "isotope": "17O", "quadrupole_coupling_size_MHz": 2.31, "highest_NQR_line_MHz": 0.692}, "O2": {"Vzz_1e21_V_per_m2": 3.58, "asymmetry": 0.66, "isotope": "17O", "quadrupole_coupling_size_MHz": 2.21, "highest_NQR_line_MHz": 0.62}, "O3": {"Vzz_1e21_V_per_m2": -3.69, "asymmetry": 0.63, "isotope": "17O", "quadrupole_coupling_size_MHz": 2.28, "highest_NQR_line_MHz": 0.642}, "O4": {"Vzz_1e21_V_per_m2": -4.62, "asymmetry": 0.84, "isotope": "17O", "quadrupole_coupling_size_MHz": 2.86, "highest_NQR_line_MHz": 0.777}, "O5": {"Vzz_1e21_V_per_m2": -8.7, "asymmetry": 0.34, "isotope": "17O", "quadrupole_coupling_size_MHz": 5.39, "highest_NQR_line_MHz": 1.58}, "O6": {"Vzz_1e21_V_per_m2": -2.67, "asymmetry": 0.66, "isotope": "17O", "quadrupole_coupling_size_MHz": 1.65, "highest_NQR_line_MHz": 0.462}, "O7": {"Vzz_1e21_V_per_m2": -7.43, "asymmetry": 0.5, "isotope": "17O", "quadrupole_coupling_size_MHz": 4.6, "highest_NQR_line_MHz": 1.32}, "O8": {"Vzz_1e21_V_per_m2": 4.31, "asymmetry": 0.44, "isotope": "17O", "quadrupole_coupling_size_MHz": 2.67, "highest_NQR_line_MHz": 0.773}}}, "structure": {"cell": {"a": 6.389, "b": 7.342, "c": 7.619, "alpha": 112.27, "beta": 91.43, "gamma": 93.95}, "sites": [["Bi", "2i", 0.1718, 0.4053, 0.1444], ["Bi", "2i", 0.2651, 0.3049, 0.6057], ["Bi", "2i", 0.2874, 0.8897, 0.1931], ["Os", "2i", 0.2378, 0.816, 0.6783], ["O", "2i", 0.0106, 0.6749, 0.1615], ["O", "2i", 0.053, 0.1528, 0.2973], ["O", "2i", 0.1715, 0.5943, 0.462], ["O", "2i", 0.2038, 0.6678, 0.831], ["O", "2i", 0.2627, 0.9771, 0.5109], ["O", "2i", 0.3128, 0.0434, 0.8732], ["O", "2i", 0.4553, 0.6459, 0.2052], ["O", "2i", 0.4723, 0.2354, 0.3502]], "relaxed_in": "r²SCAN", "starting_structure": "a guess, made by putting other elements into another crystal's structure, and relaxing or resizing it with learned potentials"}, "ground_state": {"method": "r²SCAN", "program": "dft", "energy_above_hull_meV_per_atom": 0, "magnetic_order": "antiferromagnetic"}, "notes_on_the_results": {"notes": ["The gradients are for atoms at rest. Vzz is the tensor's principal value of largest size. A coupling is the size of eQVzz/h, for the isotope's tabulated quadrupole moment Q (Stone, IAEA, INDC(NDS)-0833, 2021, and for Bi arXiv:2503.19488). A site's number counts its element's sites in the structure's order.", "By Löwdin's projections in the DFT code, Bi1's p orbital along the axis of Vzz holds 0.57 electrons, and the two across it 0.51 each on average; Bi2's p orbital along the axis of Vzz holds 0.57 electrons, and the two across it 0.51 each on average; Bi3's p orbital along the axis of Vzz holds 0.60 electrons, and the two across it 0.51 each on average. These counts move charge from anions to cations, so they compare only between sites with like neighbours, and to about 0.03 electron. In our tests an imbalance of under 0.2 electron followed the gradient poorly.", "Where the asymmetry is near 1, Vzz's sign and axis say little.", "The remaining notes are on the crystal's structure and ground state.", "The crystal's relaxation began in space group Cmcm with 24 atoms in the primitive cell, and didn't keep that symmetry.", "The pattern of the opposed spins is in doubt, since the order that was lowest in rougher runs seems to lack a change of structure by which the ground state gained.", "Without a U, the gap in r²SCAN of a compound with moments on an open d shell can be several times too narrow."]}, "run_times": {"this_property": ["r²SCAN single point with electric field gradients (96 atoms, 96 k-points, spin-polarised): 6.9 min on 60 vCPUs (Intel Xeon).", "r²SCAN single point (96 atoms, 96 k-points, spin-polarised): 51 min on 32 vCPUs (Intel Xeon).", "Together these used 34 vCPU-hours."]}}